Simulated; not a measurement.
{"formula": "Y(NO3)3", "space_group": "P2_1/c", "property": "electric field gradients and quadrupole couplings", "method": {"name": "r²SCAN+rVV10", "program": "dft", "known_error": "In our tests on 74 crystals, 83 quadrupole couplings of various elements lay typically 10% from the measured ones, and within 25% four times in five, though small ones can be far off."}, "notes": ["The gradients are for atoms at rest. Vzz is the tensor's principal value of largest size. A coupling is the size of eQVzz/h, for the isotope's tabulated quadrupole moment Q (Stone, IAEA, INDC(NDS)-0833, 2021). A site's number counts its element's sites in the structure's order.", "The remaining notes are on the crystal's structure and ground state.", "The gap in r²SCAN+rVV10 is typically 20 to 30% too narrow, by our tests."], "caution": "Some of these results are doubtful; see the notes after them.", "values": {"sites": {"Y": {"Vzz_1e21_V_per_m2": -3.54, "asymmetry": 0.58}, "N1": {"Vzz_1e21_V_per_m2": -0.55, "asymmetry": 0.98, "isotope": "14N", "quadrupole_coupling_size_MHz": 0.272, "highest_NQR_line_MHz": 0.271}, "N2": {"Vzz_1e21_V_per_m2": 0.71, "asymmetry": 0.86, "Vzz_axis": "at 13° to its shortest bond (to O)", "isotope": "14N", "quadrupole_coupling_size_MHz": 0.351, "highest_NQR_line_MHz": 0.339}, "N3": {"Vzz_1e21_V_per_m2": 0.9, "asymmetry": 0.38, "Vzz_axis": "towards a neighbouring O", "isotope": "14N", "quadrupole_coupling_size_MHz": 0.443, "highest_NQR_line_MHz": 0.374}, "O1": {"Vzz_1e21_V_per_m2": 21.0, "asymmetry": 0.69, "isotope": "17O", "quadrupole_coupling_size_MHz": 13.0, "highest_NQR_line_MHz": 3.62}, "O2": {"Vzz_1e21_V_per_m2": 21.3, "asymmetry": 0.66, "isotope": "17O", "quadrupole_coupling_size_MHz": 13.2, "highest_NQR_line_MHz": 3.68}, "O3": {"Vzz_1e21_V_per_m2": 21.1, "asymmetry": 0.77, "isotope": "17O", "quadrupole_coupling_size_MHz": 13.1, "highest_NQR_line_MHz": 3.59}, "O4": {"Vzz_1e21_V_per_m2": 21.0, "asymmetry": 0.7, "isotope": "17O", "quadrupole_coupling_size_MHz": 13.0, "highest_NQR_line_MHz": 3.61}, "O5": {"Vzz_1e21_V_per_m2": 21.6, "asymmetry": 0.3, "isotope": "17O", "quadrupole_coupling_size_MHz": 13.4, "highest_NQR_line_MHz": 3.94}, "O6": {"Vzz_1e21_V_per_m2": 21.7, "asymmetry": 0.79, "isotope": "17O", "quadrupole_coupling_size_MHz": 13.4, "highest_NQR_line_MHz": 3.68}, "O7": {"Vzz_1e21_V_per_m2": 20.7, "asymmetry": 0.73, "isotope": "17O", "quadrupole_coupling_size_MHz": 12.8, "highest_NQR_line_MHz": 3.54}, "O8": {"Vzz_1e21_V_per_m2": 20.4, "asymmetry": 0.76, "isotope": "17O", "quadrupole_coupling_size_MHz": 12.6, "highest_NQR_line_MHz": 3.48}, "O9": {"Vzz_1e21_V_per_m2": 19.5, "asymmetry": 0.94, "isotope": "17O", "quadrupole_coupling_size_MHz": 12.1, "highest_NQR_line_MHz": 3.23}}}, "structure": {"cell": {"a": 10.876, "b": 6.098, "c": 9.567, "beta": 93.06}, "sites": [["Y", "4e", 0.2375, 0.178, 0.2105], ["N", "4e", 0.0075, 0.1123, 0.6715], ["N", "4e", 0.2894, 0.7288, 0.195], ["N", "4e", 0.3847, 0.2149, 0.9691], ["O", "4e", 0.0474, 0.2375, 0.5804], ["O", "4e", 0.0779, 0.07, 0.777], ["O", "4e", 0.0975, 0.5349, 0.8425], ["O", "4e", 0.2219, 0.6795, 0.6015], ["O", "4e", 0.2658, 0.2307, 0.9556], ["O", "4e", 0.3147, 0.5309, 0.1876], ["O", "4e", 0.3323, 0.6575, 0.7947], ["O", "4e", 0.4285, 0.1543, 0.085], ["O", "4e", 0.4445, 0.2385, 0.3687]], "relaxed_in": "r²SCAN+rVV10", "starting_structure": "a calculated one from the Materials Project"}, "ground_state": {"method": "r²SCAN+rVV10", "program": "dft", "energy_above_hull_meV_per_atom": 0, "magnetic_order": "none"}, "notes_on_the_results": {"notes": ["By Löwdin's projections, N1's p orbital along the axis of Vzz holds 1.15 electrons, and the two across it 0.98 each on average; N2's p orbital along the axis of Vzz holds 0.99 electrons, and the two across it 1.06 each on average; N3's p orbital along the axis of Vzz holds 0.98 electrons, and the two across it 1.07 each on average. These counts move charge from anions to cations, so they compare only between sites with like neighbours, and to about 0.03 electron. In our tests an imbalance of under 0.2 electron followed the gradient poorly.", "Where the asymmetry is near 1, Vzz's sign and axis say little."]}, "run_times": {"this_property": ["r²SCAN+rVV10 single point with electric field gradients (52 atoms, 72 k-points): 21 s on 16 vCPUs (AMD EPYC).", "r²SCAN+rVV10 single point (52 atoms, 72 k-points): 28 s on 16 vCPUs (AMD EPYC).", "Together these used 13 vCPU-minutes."]}}